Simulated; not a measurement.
{"formula": "InGaSe2", "space_group": "I4/mcm", "property": "orbital make-up of the electronic states", "method": {"name": "r²SCAN+rVV10, with Löwdin's projections of the states", "program": "our DFT code", "known_error": "In our tests on 61 crystals, our DFT code and VASP agreed within 0.05 eV on a centre and 1 point on a share nine times in ten, but another choice of orbitals often changes a share by 10 to 60% of itself, and typically moves a centre by 0.1 eV, or by 0.3 for an early metal's d and 0.7 for a metal's p."}, "notes": ["Our DFT code projects the states on free atoms' orbitals, made orthogonal by Löwdin's method, and our own script averages over energy, so counts and shares are approximate.", "A shell's centre is the mean energy of the middle 80% of its filled states, over all its element's atoms, and its marks are the means around their 10% and 90% points. Its count includes its share of the bonds, so a formally empty shell has one too.", "Energies are from the Fermi level, and states are counted down to −17 eV. A shell may have gaps between its marks, so its centre is a mean and needn't be a level. Weight in a distant band can pull a mark far out, and the centre too.", "Densities of states are of both spins, and are converged to about 5%, except beside narrow peaks and in dips. Those at the Fermi level are averaged over about 0.1 eV, so beside a steep edge they take in its tail.", "The rest of the states lies in shells that aren't named, such as most elements' outer s, or in no orbital, as between the atoms.", "These states are calculated without spin–orbit coupling, which would split In 5p and Se 4p.", "The remaining notes are on the crystal's structure and ground state.", "A real form can lie above another if it is made at high pressure or temperature. DFT can also misrank two forms, as r²SCAN puts rutile above anatase, and hcp Co above bcc."], "caution": "The crystal's structure or ground state is in some doubt; see the notes after the results.", "values": {"filled_shells": {"In 5s": {"electrons_per_atom": 1.7, "centre_eV": -3.56, "lower_mark_eV": -6.4, "upper_mark_eV": -0.9}, "In 5p": {"electrons_per_atom": 1.1, "centre_eV": null, "lower_mark_eV": null, "upper_mark_eV": -2.0}, "Ga 4s": {"electrons_per_atom": 1.0, "centre_eV": -7.57, "lower_mark_eV": -14.1, "upper_mark_eV": -4.6}, "Ga 4p": {"electrons_per_atom": 1.7, "centre_eV": null, "lower_mark_eV": null, "upper_mark_eV": -2.2}, "Se 4p": {"electrons_per_atom": 4.5, "centre_eV": -3.06, "lower_mark_eV": -6.2, "upper_mark_eV": -1.3}}, "states_at_the_fermi_level_per_eV_per_atom": 0.03, "mean_states_per_eV_per_atom_in_ranges_from_the_fermi_level": {"−1.5 to 0 eV": 0.3, "−0.3 to 0 eV": 0.063, "0 to 0.3 eV": 0.019, "0 to 1.5 eV": 0.078}, "shares_at_the_fermi_level_percent": {"Se 4p": 51, "In 5s": 26, "In 5p": 17, "Ga 4p": 1, "the rest": 4}, "states_at_the_fermi_level_per_eV_per_atom_of_its_element": {"In 5s": 0.032, "In 5p": 0.021, "Ga 4s": 0.0, "Ga 4p": 0.001, "Se 4p": 0.031}}, "structure": {"cell": {"a": 8.016, "c": 6.297}, "sites": [["In", "4a", 0, 0, 0.25], ["Ga", "4b", 0, 0.5, 0.25], ["Se", "8h", 0.1632, 0.6632, 0]], "relaxed_in": "r²SCAN+rVV10", "starting_structure": "a calculated one from the Materials Project"}, "ground_state": {"method": "r²SCAN+rVV10", "program": "our DFT code", "energy_above_hull_meV_per_atom": 86, "magnetic_order": "none"}, "notes_on_the_results": {"notes": ["Part of In 5p lies far down, among the s bands, which pull its lower mark down to −12.6 eV, and can pull its centre too, which comes out at −4.59 eV, so neither is given as a value.", "Part of Ga 4p lies far down, among the s bands, which pull its lower mark down to −13.5 eV, and can pull its centre too, which comes out at −6.36 eV, so neither is given as a value.", "Within 1.5 eV of the Fermi level the density of states, per eV and atom and averaged over about 0.1 eV, is highest (0.64) at −1.30 eV. Within 1.5 eV of the Fermi level it is lowest (0.018) at +0.10 eV.", "The remaining notes are on the crystal's structure and ground state.", "Another structure of this formula, one from the Materials Project in space group I4/mcm too but with its atoms arranged differently, lies 47 meV per atom below the crystal.", "The ground state's bands, in r²SCAN+rVV10, touch or overlap only slightly, and that functional can close a real gap."]}, "run_times": {"this_property": ["Our DFT code, r²SCAN+rVV10 single point with density of states (8 atoms, 7×7×7 k-mesh, 13×13×13 k-mesh for the density of states): 13 s on 16 vCPUs (AMD EPYC)."]}}